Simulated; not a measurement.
{"formula": "RbSmGeSe4", "space_group": "P2_12_12_1", "property": "band gap", "method": {"name": "HSE06, without phonons or spin–orbit coupling", "program": "our DFT code", "known_error": "In our tests on six semiconductors with 4f electrons in the core, HSE06's gap was narrower than the measured one, mostly an edge of absorption, by 0.35 eV on average and by up to 0.6."}, "notes": ["Real 4f levels can lie within the gap, and absorb light below it.", "Coordinates of k are in the reciprocal axes of the conventional cell.", "The remaining notes are on the crystal's structure and ground state.", "Sm is calculated as trivalent, with its 4f electrons held in the core, so their moment and levels are left out. Its PAW file is pslibrary's, regenerated with an added f projector that was set by agreement with VASP.", "Sm's empty 4f level may really lie below the conduction band, and narrow the gap."], "structure": {"cell": {"a": 6.738, "b": 7.019, "c": 17.62}, "sites": [["Rb", "4a", 0.0159, 0.0067, 0.4695], ["Sm", "4a", 0.2075, 0.0185, 0.7251], ["Ge", "4a", 0.2107, 0.5159, 0.3379], ["Se", "4a", 0.0547, 0.2411, 0.8601], ["Se", "4a", 0.061, 0.0159, 0.0812], ["Se", "4a", 0.096, 0.7606, 0.8535], ["Se", "4a", 0.1029, 0.5781, 0.2135]], "relaxed_in": "r²SCAN+rVV10", "starting_structure": "a measured one from the Crystallography Open Database"}, "values": {"band_gap_eV": 2.54, "gap_type": "direct", "valence_top_at": "Γ", "conduction_bottom_at": "Γ", "least_direct_gap_eV": 2.54}, "measured": ["Measured: band gap 2.2 eV."], "ground_state": {"method": "r²SCAN+rVV10", "program": "our DFT code", "energy_above_hull_meV_per_atom": 0, "band_gap_eV": 2.02, "magnetic_order_without_4f_moments": "none"}, "notes_on_the_results": {"notes": ["The conduction bands are as low at the zone-boundary point k = (0.5, 0, 0), to within 0.01 eV."]}, "run_times": {"this_property": ["Our DFT code, HSE06 single point with band energies (28 atoms, 12 k-points, bands at 7 k-points): 9.7 min on 32 vCPUs (AMD EPYC)."]}}